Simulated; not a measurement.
{"formula": "CsCdIn2Cl5", "space_group": "I4/mcm", "property": "electric field gradients and quadrupole couplings", "method": {"name": "r²SCAN+rVV10", "program": "dft", "known_error": "In our tests on 74 crystals, 83 quadrupole couplings of various elements lay typically 10% from the measured ones, and within 25% four times in five, though small ones can be far off."}, "notes": ["The gradients are for atoms at rest. Vzz is the tensor's principal value of largest size. A coupling is the size of eQVzz/h, for the isotope's tabulated quadrupole moment Q (Stone, IAEA, INDC(NDS)-0833, 2021). A site's number counts its element's sites in the structure's order.", "Spin–orbit coupling is left out, which can move the gradients at and beside In. In our tests it moved some heavy elements' by next to nothing, and Bi's in Bi₂Se₃ by over half.", "The remaining notes are on the crystal's structure and ground state.", "The gap of a halide in r²SCAN+rVV10 is typically 25 to 35% too narrow, by our tests."], "caution": "Some of these results are doubtful; see the notes after them.", "values": {"sites": {"Cs": {"Vzz_1e21_V_per_m2": -0.68, "asymmetry": 0.0, "isotope": "133Cs", "quadrupole_coupling_size_MHz": 0.056, "highest_NQR_line_MHz": 0.012}, "Cd": {"Vzz_1e21_V_per_m2": -3.5, "asymmetry": 0.0}, "In": {"Vzz_1e21_V_per_m2": -2.84, "asymmetry": 0.86, "isotope": "115In", "quadrupole_coupling_size_MHz": 53.0, "highest_NQR_line_MHz": 8.28}, "Cl1": {"Vzz_1e21_V_per_m2": -4.51, "asymmetry": 0.0, "Vzz_axis": "along c", "isotope": "35Cl", "quadrupole_coupling_size_MHz": 8.9, "highest_NQR_line_MHz": 4.45}, "Cl2": {"Vzz_1e21_V_per_m2": 12.0, "asymmetry": 0.06, "Vzz_axis": "towards a neighbouring Cd", "isotope": "35Cl", "quadrupole_coupling_size_MHz": 23.7, "highest_NQR_line_MHz": 11.8}}}, "structure": {"cell": {"a": 8.376, "c": 15.13}, "sites": [["Cs", "4a", 0, 0, 0.25], ["Cd", "4b", 0, 0.5, 0.25], ["In", "8h", 0.1623, 0.6623, 0], ["Cl", "4c", 0, 0, 0], ["Cl", "16l", 0.1625, 0.6625, 0.3528]], "relaxed_in": "r²SCAN+rVV10", "starting_structure": "a calculated one from the Alexandria database"}, "ground_state": {"method": "r²SCAN+rVV10", "program": "dft", "energy_above_hull_meV_per_atom": 53, "magnetic_order": "none"}, "notes_on_the_results": {"notes": ["By Löwdin's projections, Cl1's p orbital along the axis of Vzz holds 1.88 electrons, and the two across it 1.79 each on average; Cl2's p orbital along the axis of Vzz holds 1.75 electrons, and the two across it 1.88 each on average. These counts move charge from anions to cations, so they compare only between sites with like neighbours, and to about 0.03 electron. In our tests an imbalance of under 0.2 electron followed the gradient poorly.", "Where the asymmetry is near 1, Vzz's sign and axis say little."]}, "run_times": {"this_property": ["r²SCAN+rVV10 single point with electric field gradients (18 atoms, 75 k-points): 35 s on 4 vCPUs (Intel Xeon).", "r²SCAN+rVV10 single point (18 atoms, 75 k-points): 47 s on 4 vCPUs (Intel Xeon).", "Together these used 5.5 vCPU-minutes."]}}